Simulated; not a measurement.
{"formula": "NiAlTe", "space_group": "R3m", "property": "plasma frequency and Fermi velocity", "method": {"name": "r²SCAN+rVV10", "program": "The DFT code and BoltzTraP2 26.3.1", "known_error": "In our tests on 28 metals, its plasma frequencies missed the measured ones by 13% in the median and were mostly too high, most of all in the magnets Fe and FeSn, at 1.7 and 2.6 times the measured."}, "notes": ["BoltzTraP2 interpolated the bands from 213 irreducible k-points. The sums over the Fermi surface are at 300 K, without spin–orbit coupling. The plasma frequency is Drude's, unscreened. All electrons are taken to have one mean free path λ, which isn't calculated. Correlations that make electrons heavier are left out."], "values": {"plasma_frequency_eV": 2.25, "rms_fermi_velocity_1e5_m_per_s": 4.24, "resistivity_times_mean_free_path_1e-16_ohm_m2": 44.1, "lowest_plasma_frequency_eV": 1.86, "highest_plasma_frequency_eV": 2.43, "resistivity_times_mean_free_path_along_best_axis_1e-16_ohm_m2": 37.4, "resistivity_times_mean_free_path_along_worst_axis_1e-16_ohm_m2": 69.2}, "structure": {"cell": {"a": 4.032, "c": 25.077}, "sites": [["Ni", "3a", 0, 0, 0], ["Ni", "3a", 0, 0, 0.386], ["Al", "3a", 0, 0, 0.0956], ["Al", "3a", 0, 0, 0.6908], ["Te", "3a", 0, 0, 0.2826], ["Te", "3a", 0, 0, 0.4881]], "relaxed_in": "r²SCAN+rVV10", "starting_structure": "a calculated one from the Alexandria database"}, "ground_state": {"method": "r²SCAN+rVV10", "program": "dft", "energy_above_hull_meV_per_atom": 22, "magnetic_order": "none"}, "notes_on_the_results": {"notes": ["The plasma frequency is 2.43 eV in the ab plane and 1.86 along c, with a root mean square of 2.25. On their own k-mesh, these sums have 0.21 states per eV and atom at the Fermi level.", "The resistivity times λ is 37.4 × 10⁻¹⁶ Ω m² in the ab plane and 69.2 along c, with a harmonic mean of 44.1."]}, "run_times": {"this_property": ["r²SCAN+rVV10 single point with band energies (6 atoms, 400 k-points, bands at 80 k-points): 18 s on 4 vCPUs (AMD EPYC).", "r²SCAN+rVV10 single point with band energies, 2 runs (6 atoms, 400 k-points): 10 s (bands at 213 k-points) and 14 s (bands at 320 k-points) on 16 vCPUs (AMD EPYC).", "BoltzTraP2, band interpolation and Boltzmann transport, 2 runs (6 atoms, 4 bands): 4 s (80 irreducible k-points) and 5 s (213 irreducible k-points) on 4 vCPUs (AMD EPYC).", "Together these used 8.2 vCPU-minutes."]}}